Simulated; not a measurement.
{"fragment": "Al(C2H5)2Cl", "formula": "AlC4H10Cl", "face": "IrAl(110)", "about": "Part of a network of reactions for the thermal atomic layer deposition of IrAl on itself. The slab was cut from the crystal at rev-vdW-DF2's lattice (a = 3.006 Å), and is 6.5 Å thick, with its lowest 50% of atoms held and Al and Ir outermost. In rev-vdW-DF2 it had the lowest surface energy, by only 1 to 3%, of 8 endings of 5 low-index faces that aren't polar, each in its smallest cell, at chemical potentials midway between those of the film's equilibria with its two neighbouring solids. In rev-vdW-DF2's tests of this slab with Cl, CO and an adatom, a finer k-mesh than the energies' moved an energy of adsorption by up to 0.04 eV (2.2%), a wider cell (where the site was the same) by 0.02 eV (1.0%), and more held layers by 0.08 eV (4.1%), where the percentages are of those energies' mean size.", "method": "Plane-wave PAW DFT. rev-vdW-DF2 made the structures and vibrations, from starts that learned potentials proposed, and r²SCAN+rVV10, optB88-vdW and RPBE are single points on those structures. optB88-vdW is close kin to rev-vdW-DF2, so their agreement shows little, and RPBE has no dispersion, so it binds large fragments too weakly. A star marks what is adsorbed. Each fragment is alone in its cell on a clean face, where a film that grows is crowded and rough. Energies are electronic, with no zero-point energy unless they say so. The slab is Al32Ir32, with its lowest 32 atoms held, in a cell of 1.02 nm² by 25 Å, with a dipole correction. Its k-mesh is 2×2 shifted for structures and 3×3 for energies, which are extrapolated from a Gaussian smearing of 0.2 eV. Each energy had a search for lower electronic states. rev-vdW-DF2's also tested for a magnet, and the other methods have spin only where it found one. Free molecules and solids were relaxed in rev-vdW-DF2 too, in cells and meshes of their own, and each method has one cutoff for them and the slab. Atoms count as bonded within 1.22 times the sum of their covalent radii plus 0.1 Å, and hollows of different stacking aren't told apart. Wavenumbers are with the slab held still, so by the reduced mass the stretch of a bond to one of its atoms is too low, by up to about half where that atom is much the lighter.", "search": "The learned potential PET-MAD relaxed 112 starts, which were made by docking it at random sites. It then tried 96 changes to the lowest. Another learned potential relaxed 144 more starts. DFT relaxed 5 of the proposed structures.", "known_errors": ["Against 9 binding energies of H, O and small molecules on Ru, Rh and Ir, derived from measurements, the mean absolute error was 0.33 eV (29% of the mean size) in rev-vdW-DF2, 0.49 (43%) in r²SCAN+rVV10, 0.33 (29%) in optB88-vdW and 0.29 (25%) in RPBE. In rev-vdW-DF2, all of them were too strong. RPBE's error is mostly that of NH₃ and two alkanes, which it binds too weakly or not at all. In rev-vdW-DF2, 7 differences between them of over 0.2 eV (0.61 on average) were 25% off, and 100% had the right sign. So rev-vdW-DF2 missed our pass mark (0.2 eV and 25%, with differences under 50% off and 85% right in sign). Trends between faces are barely tested. No measured case had a halogen, a precursor or a large ligand, or was on Mo or a compound.", "In all 26 whole reactions that were checked against tabulated enthalpies (of metal halides, carbonyls and RuO₄), all four methods put the way from the gaseous precursor to the film too far uphill, by a mean 1.6 to 1.9 eV a molecule (47% to 57% of the mean size). Their spread doesn't show this error, and how it's shared among the steps is unknown.", "A random 75 early fragments were searched again, about three times as hard and from another seed. In rev-vdW-DF2 that found a state over 0.1 eV lower (3% of a mean formation energy) in 6 of them, by at most 0.8 eV. The larger ones among them had had about 50 to 65 starts on PET-MAD, where later ones have 112."], "first_starts_that_became_something_else_on_PET-MAD": {"Al(C2H5)Cl* + C2H5*": 7, "Al(C2H5)2* + Cl*": 2}, "adsorption_energy_eV": {"reaction": "Al(C2H5)2Cl(g) → Al(C2H5)2Cl*", "rev-vdW-DF2": -2.12, "r²SCAN+rVV10": -2.41, "optB88-vdW": -2.08, "RPBE": -0.77, "range": "1.64 eV, 89% of their mean size (0.33 eV without RPBE)", "signs": "agree"}, "formation_energy_eV": {"reaction": "Al(solid) + 4 CH4(g) + HCl(g) → Al(C2H5)2Cl* + 3.5 H2(g)", "rev-vdW-DF2": -0.39, "r²SCAN+rVV10": -0.4, "optB88-vdW": -0.58, "RPBE": 1.37, "range": "1.95 eV, 285% of their mean size (0.19 eV without RPBE)", "signs": "differ, but only by RPBE's"}, "desorption": {"about": "Whole, by detailed balance with an ideal gas, assuming that every collision sticks with no barrier, on 15 sites a nm². It may react sooner. The adsorbate's atoms vibrate harmonically on a rigid slab, with imaginary modes and those under 50 cm⁻¹ raised to that, which understates the entropy of what is loosely bound.", "°C": [200, 300, 400], "rev-vdW-DF2_zero_point_change_on_adsorbing_eV": 0.03, "free_energy_of_adsorption_at_10_Pa_eV": {"rev-vdW-DF2": [-0.65, -0.36, -0.07], "r²SCAN+rVV10": [-0.95, -0.66, -0.36], "optB88-vdW": [-0.61, -0.32, -0.03], "RPBE": [0.7, 0.99, 1.28]}, "log10_rate_constant_per_s": {"rev-vdW-DF2": [-3.1, 0.7, 3.3], "r²SCAN+rVV10": [-6.2, -1.9, 1.1], "optB88-vdW": [-2.7, 1.0, 3.6], "RPBE": [11.3, 12.5, 13.4], "range": [17.5, 14.4, 12.3], "range_without_RPBE": [3.5, 2.9, 2.5]}}, "in_rev-vdW-DF2": {"bonded": "Al to 2 Al and 2 Ir; C to 1 Ir; Cl to 1 Al", "bonds_to_the_slab_Å": {"Al1–Ir(s)": [2.47, 2.68], "Al1–Al(s)": [2.85, 3.07], "C2–Ir(s)": [2.24], "Cl16–Al(s)": [2.53]}, "own_bonds_Å": {"Al1–C2": 2.46, "C2–C5": 1.53, "Al1–C9": 1.98, "C9–C12": 1.54, "Al1–Cl16": 2.3}, "bader_charge_e": 0.32, "bader_charges_e": {"Al1": 2.15, "C2": -0.26, "C5": 0.01, "C9": -0.64, "C12": 0.03, "Cl16": -0.84}, "work_function_eV": {"clean": 5.22, "with_it": 4.9}, "d_band_centre_of_the_bonded_atoms_when_clean_eV": -1.69, "largest_move_of_a_slab_atom_Å": 0.29, "wavenumbers_cm-1": "36 60 75 81 103 124 134 145 161 200 213 226 254 279 284 340 405 593 618 630 904 916 937 956 976 995 1161 1182 1192 1215 1362 1364 1388 1415 1435 1438 1443 1450 2841 2890 2912 2919 2929 2947 2952 2974 2985 2997", "poses_and_their_eV_above_it_on_the_structures_mesh": [["Al to 2 Al and 2 Ir; C to 1 Ir; Cl to 1 Al", 0.0], ["Al to 2 Al and 2 Ir; C to 1 Ir; Cl to 1 Al", 0.06], ["Al to 1 Ir; Cl to 1 Ir", 0.33], ["Al to 1 Ir; Cl to 1 Ir", 0.35]], "structure_Å": "Al1 0.00 0.00 1.97; C2 -1.62 -1.84 2.21; H3 -0.76 -1.72 2.91; H4 -1.73 -2.94 2.22; C5 -2.87 -1.23 2.84; H6 -3.79 -1.65 2.41; H7 -2.94 -0.14 2.73; H8 -2.90 -1.46 3.92; C9 -0.55 1.09 3.52; H10 -0.79 0.43 4.37; H11 -1.48 1.64 3.28; C12 0.55 2.09 3.93; H13 1.48 1.57 4.22; H14 0.24 2.71 4.79; H15 0.80 2.78 3.11; Cl16 1.76 -1.32 2.62; Al(s) -2.02 1.06 -0.09; Al(s) 1.55 -1.49 0.10; Ir(s) 0.62 1.01 -0.20; Ir(s) -1.17 -1.46 0.04"}, "run_times": ["a search for a fragment's poses with the learned potential PET-MAD (80 atoms): 597 s on 16 vCPUs (AMD EPYC).", "relaxations with a learned potential, and not DFT (80 atoms): 31 s on one shared H100.", "rev-vdW-DF2 relaxation of a slab, 6 runs (64 to 80 atoms): 18 to 389 s each on 16 vCPUs (AMD EPYC, Intel Xeon).", "rev-vdW-DF2 single point on a slab, with a search for lower electronic states, 3 runs (64 to 80 atoms): 13 to 198 s each on 16 vCPUs (AMD EPYC).", "r²SCAN+rVV10 single point on a slab, with a search for lower electronic states, 2 runs (64 to 80 atoms): 79 to 121 s each on 16 vCPUs (AMD EPYC).", "optB88-vdW single point on a slab, with a search for lower electronic states, 2 runs (64 to 80 atoms): 30 to 76 s each on 16 vCPUs (AMD EPYC, Intel Xeon).", "RPBE single point on a slab, with a search for lower electronic states, 2 runs (64 to 80 atoms): 19 to 28 s each on 16 vCPUs (AMD EPYC).", "rev-vdW-DF2 force constants of an adsorbate by finite differences in the DFT code, 3 runs (80 atoms): 310 to 1,373 s each on 16 vCPUs (AMD EPYC, Intel Xeon)."]}